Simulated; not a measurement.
{"formula": "Ca2Ni5Zn5", "space_group": "Pmmm", "property": "plasma frequency and Fermi velocity", "method": {"name": "r²SCAN", "program": "The DFT code and BoltzTraP2 26.3.1", "known_error": "In our tests on 28 metals, its plasma frequencies missed the measured ones by 13% in the median and were mostly too high, most of all in the magnets Fe and FeSn, at 1.7 and 2.6 times the measured."}, "notes": ["BoltzTraP2 interpolated the bands from 3504 irreducible k-points. The sums over the Fermi surface are at 300 K, without spin–orbit coupling. The plasma frequency is Drude's, unscreened. All electrons are taken to have one mean free path λ, which isn't calculated. Correlations that make electrons heavier are left out."], "values": {"plasma_frequency_eV": 4.57, "rms_fermi_velocity_1e5_m_per_s": 5.15, "resistivity_times_mean_free_path_1e-16_ohm_m2": 13.1, "lowest_plasma_frequency_eV": 3.2, "highest_plasma_frequency_eV": 6.46, "resistivity_times_mean_free_path_along_best_axis_1e-16_ohm_m2": 7.42, "resistivity_times_mean_free_path_along_worst_axis_1e-16_ohm_m2": 21.4}, "structure": {"cell": {"a": 3.914, "b": 5.136, "c": 8.893}, "sites": [["Ca", "1a", 0, 0, 0], ["Ca", "1g", 0, 0.5, 0.5], ["Ni", "1d", 0.5, 0, 0.5], ["Ni", "4v", 0.5, 0.2478, 0.2525], ["Zn", "1f", 0.5, 0.5, 0], ["Zn", "2q", 0, 0, 0.3329], ["Zn", "2r", 0, 0.5, 0.1792]], "relaxed_in": "r²SCAN", "starting_structure": "a calculated one from the Alexandria database"}, "ground_state": {"method": "r²SCAN", "program": "dft", "energy_above_hull_meV_per_atom": 18, "magnetic_order": "none"}, "notes_on_the_results": {"notes": ["The plasma frequency is 6.46 eV along a, 3.26 along c and 3.20 along b, with a root mean square of 4.57. On their own k-mesh, these sums have 0.45 states per eV and atom at the Fermi level.", "The resistivity times λ is 7.42 × 10⁻¹⁶ Ω m² along a, 21.2 along c and 21.4 along b, with a harmonic mean of 13.1."]}, "run_times": {"this_property": ["r²SCAN single point with band energies, 12 runs (12 atoms, 252 k-points): from 10 s (bands at 90 k-points) to 35 s (bands at 1,168 k-points) on 16 vCPUs (AMD EPYC), summing to 4.5 min.", "BoltzTraP2, band interpolation and Boltzmann transport, 4 runs (12 atoms, 9 bands): from 4 s (90 irreducible k-points) to 12 s (1,320 irreducible k-points) on 4 vCPUs (Intel Xeon), summing to 25 s.", "BoltzTraP2, band interpolation and Boltzmann transport (12 atoms, 9 bands, 3,504 irreducible k-points): 59 s on 32 vCPUs (AMD EPYC).", "Together these used 1.8 vCPU-hours."]}}